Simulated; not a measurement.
{"formula": "Sc5AsSe5", "space_group": "C2/m", "property": "electric field gradients and quadrupole couplings", "method": {"name": "r²SCAN", "program": "dft", "known_error": "In our tests on 74 crystals, 83 quadrupole couplings of various elements lay typically 10% from the measured ones, and within 25% four times in five, though small ones can be far off."}, "notes": ["The gradients are for atoms at rest. Vzz is the tensor's principal value of largest size. A coupling is the size of eQVzz/h, for the isotope's tabulated quadrupole moment Q (Stone, IAEA, INDC(NDS)-0833, 2021). A site's number counts its element's sites in the structure's order."], "structure": {"cell": {"a": 12.175, "b": 5.445, "c": 7.668, "beta": 108.36}, "sites": [["Sc", "2a", 0, 0, 0], ["Sc", "4i", 0.3379, 0, 0.6681], ["Sc", "4i", 0.3402, 0, 0.1714], ["As", "2b", 0, 0.5, 0], ["Se", "2d", 0, 0.5, 0.5], ["Se", "4i", 0.1686, 0, 0.334], ["Se", "4i", 0.1694, 0, 0.8357]], "relaxed_in": "r²SCAN", "starting_structure": "a calculated one from the Alexandria database"}, "values": {"sites": {"Sc1": {"Vzz_1e21_V_per_m2": -1.98, "asymmetry": 0.23, "isotope": "45Sc", "quadrupole_coupling_size_MHz": 10.5, "highest_NQR_line_MHz": 2.25}, "Sc2": {"Vzz_1e21_V_per_m2": -1.11, "asymmetry": 0.57, "isotope": "45Sc", "quadrupole_coupling_size_MHz": 5.89, "highest_NQR_line_MHz": 1.22}, "Sc3": {"Vzz_1e21_V_per_m2": 1.81, "asymmetry": 0.69, "isotope": "45Sc", "quadrupole_coupling_size_MHz": 9.63, "highest_NQR_line_MHz": 1.96}, "As": {"Vzz_1e21_V_per_m2": 2.06, "asymmetry": 0.46, "Vzz_axis": "along b (towards a neighbouring Sc)", "isotope": "75As", "quadrupole_coupling_size_MHz": 15.5, "highest_NQR_line_MHz": 8.03}, "Se1": {"Vzz_1e21_V_per_m2": -7.88, "asymmetry": 0.2}, "Se2": {"Vzz_1e21_V_per_m2": -3.32, "asymmetry": 0.21}, "Se3": {"Vzz_1e21_V_per_m2": -3.81, "asymmetry": 0.07}}}, "ground_state": {"method": "r²SCAN", "program": "dft", "energy_above_hull_meV_per_atom": 0, "magnetic_order": "none"}, "notes_on_the_results": {"notes": ["By Löwdin's projections, As's p orbital along the axis of Vzz holds 1.39 electrons, and the two across it 1.40 each on average. These counts move charge from anions to cations, so they compare only between sites with like neighbours, and to about 0.03 electron. In our tests an imbalance of under 0.2 electron followed the gradient poorly.", "At Sc1, Sc2, Sc3, Se1, Se2 and Se3, a coarser mesh of k-points may change the gradient by up to a quarter, or by 0.04 × 10²¹ V/m² where it is small."]}, "run_times": {"this_property": ["r²SCAN single point with electric field gradients, 2 runs (11 atoms): 11 s (420 k-points) and 26 s (972 k-points) on 16 vCPUs (AMD EPYC).", "r²SCAN single point (11 atoms, 420 k-points): 15 s on 16 vCPUs (AMD EPYC).", "Together these used 14 vCPU-minutes."]}}